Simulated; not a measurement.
{"fragment": "CH", "formula": "CH", "face": "η₂-CuAl(001)", "about": "Part of a network of reactions for the thermal atomic layer deposition of CuAl on itself. The slab was cut from the crystal at rev-vdW-DF2's lattice (a = 12.064, b = 4.085, c = 6.914 Å), and is 11.3 Å thick, with its lowest 70% of atoms held and Al and Cu outermost. That cell is monoclinic, with β = 124.9°. In rev-vdW-DF2 it had the lowest surface energy of 43 endings of 6 low-index faces that aren't polar, each in its smallest cell, at chemical potentials midway between those of the film's equilibria with its two neighbouring solids. In rev-vdW-DF2's tests of this slab with Cl, CO and an adatom, a finer k-mesh than the energies' moved an energy of adsorption by up to 0.02 eV (1.6%), a wider cell (where the site was the same) by 0.01 eV (1.1%), and more held layers by 0.05 eV (3.6%), where the percentages are of those energies' mean size. The film is taken to be this form of the crystal, though it may grow in another, or be amorphous.", "method": "Plane-wave PAW DFT. rev-vdW-DF2 made the structures and vibrations, from starts that learned potentials proposed, and r²SCAN+rVV10, optB88-vdW and RPBE are single points on those structures. optB88-vdW is close kin to rev-vdW-DF2, so their agreement shows little, and RPBE has no dispersion, so it binds large fragments too weakly. A star marks what is adsorbed. Each fragment is alone in its cell on a clean face, where a film that grows is crowded and rough. Energies are electronic, with no zero-point energy unless they say so. The slab is Al60Cu55, with its lowest 80 atoms held, in a cell of 1.23 nm² by 27.5 Å, with a dipole correction. Its k-mesh is 2×2 shifted for structures and 3×3 shifted for energies, which are extrapolated from a Gaussian smearing of 0.2 eV. Each energy had a search for lower electronic states. rev-vdW-DF2's also tested for a magnet, and the other methods have spin only where it found one. Free molecules and solids were relaxed in rev-vdW-DF2 too, in cells and meshes of their own, and each method has one cutoff for them and the slab. Atoms count as bonded within 1.22 times the sum of their covalent radii plus 0.1 Å, and hollows of different stacking aren't told apart. Wavenumbers are with the slab held still, so by the reduced mass the stretch of a bond to one of its atoms is too low, by up to about half where that atom is much the lighter.", "search": "The learned potential PET-MAD relaxed 32 starts, which were made by docking it at random sites. It then tried 16 changes to the lowest. Another learned potential relaxed 48 more starts. DFT relaxed 2 of the proposed structures.", "known_errors": ["Against 9 binding energies of H, O and small molecules on Ru, Rh and Ir, derived from measurements, the mean absolute error was 0.33 eV (29% of the mean size) in rev-vdW-DF2, 0.49 (43%) in r²SCAN+rVV10, 0.33 (29%) in optB88-vdW and 0.29 (25%) in RPBE. In rev-vdW-DF2, all of them were too strong. RPBE's error is mostly that of NH₃ and two alkanes, which it binds too weakly or not at all. In rev-vdW-DF2, 7 differences between them of over 0.2 eV (0.61 on average) were 25% off, and 100% had the right sign. So rev-vdW-DF2 missed our pass mark (0.2 eV and 25%, with differences under 50% off and 85% right in sign). Trends between faces are barely tested. No measured case had a halogen, a precursor or a large ligand, or was on Mo or a compound.", "A random 75 early fragments were searched again, about three times as hard and from another seed. In rev-vdW-DF2 that found a state over 0.1 eV lower (3% of a mean formation energy) in 6 of them, by at most 0.8 eV. The larger ones among them had had about 50 to 65 starts on PET-MAD, where later ones have 112."], "formation_energy_eV": {"reaction": "CH4(g) → CH* + 1.5 H2(g)", "rev-vdW-DF2": 1.37, "r²SCAN+rVV10": 1.44, "optB88-vdW": 1.3, "RPBE": 1.68, "range": "0.38 eV, 26% of their mean size (0.14 eV without RPBE)", "signs": "agree"}, "in_rev-vdW-DF2": {"bonded": "C to 2 Al and 2 Cu", "bonds_to_the_slab_Å": {"C1–Al(s)": [1.95, 1.95], "C1–Cu(s)": [2.17, 2.17]}, "own_bonds_Å": {"C1–H2": 1.1}, "bader_charge_e": -1.67, "bader_charges_e": {"C1": -1.72, "H2": 0.04}, "work_function_eV": {"clean": 4.09, "with_it": 4.04}, "d_band_centre_of_the_bonded_atoms_when_clean_eV": -3.45, "largest_move_of_a_slab_atom_Å": 0.37, "wavenumbers_cm-1": "310 480 588 687 724 3011", "poses_and_their_eV_above_it_on_the_structures_mesh": [["C to 2 Al and 2 Cu", 0.0], ["C to 3 Al and 1 Cu", 0.39]], "structure_Å": "C1 0.00 0.00 1.00; H2 -0.01 -0.02 2.10; Al(s) -0.85 -1.43 -0.01; Cu(s) 1.67 -0.97 0.03; Cu(s) -1.66 1.00 0.03; Al(s) 0.87 1.47 0.07"}, "run_times": ["a search for a fragment's poses with the learned potential PET-MAD (117 atoms): 174 s on 16 vCPUs (AMD EPYC).", "relaxations with a learned potential, and not DFT (117 atoms): 3 s on one shared H100.", "rev-vdW-DF2 relaxation of a slab, 3 runs (115 to 117 atoms): 81 to 117 s each on 16 vCPUs (AMD EPYC, Intel Xeon).", "rev-vdW-DF2 single point on a slab, with a search for lower electronic states, 3 runs (115 to 117 atoms): 61 to 696 s each on 16 vCPUs (AMD EPYC, Intel Xeon).", "r²SCAN+rVV10 single point on a slab, with a search for lower electronic states, 2 runs (115 to 117 atoms): 171 to 264 s each on 16 vCPUs (AMD EPYC).", "optB88-vdW single point on a slab, with a search for lower electronic states, 2 runs (115 to 117 atoms): 113 to 266 s each on 16 vCPUs (Intel Xeon).", "RPBE single point on a slab, with a search for lower electronic states, 2 runs (115 to 117 atoms): 43 to 125 s each on 16 vCPUs (AMD EPYC, Intel Xeon).", "rev-vdW-DF2 force constants of an adsorbate by finite differences in the DFT code (117 atoms): 267 s on 16 vCPUs (AMD EPYC)."]}